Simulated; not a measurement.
{"formula": "VPtGe", "space_group": "P2_1/m", "property": "relaxed structure and formation energy", "method": {"name": "r²SCAN", "program": "our DFT code", "known_error": "On magnetic metals in our tests, it missed measured formation enthalpies by 0.08 eV per atom and volumes by 2% on average. Its competing phases and elements may have used any of our builds. Put on one zero, their energies agreed within 0.13 meV per atom in nine of ten, but about one magnetic run in fifty ended in another state."}, "notes": ["A learned potential took the relaxation's first steps, and DFT finished it. No distortion of lower symmetry was looked for, except any that an order of spins or orbitals brings, so the crystal may be unstable against one.", "The values with spin–orbit coupling rest on a further run, with no atom moved and the spins started along c. All the others leave it out. In our tests on six compounds, our DFT code and VASP differed by 0.01 eV per atom on average in the coupling's effect on the formation energy.", "The hull is built from a list of measured and predicted phases of these elements, in the same method. Most of those were relaxed by a learned potential and then loosely by DFT, which in a few left the potential's cell as it was.", "In our tests the cohesive energies of 22 transition metals missed by 0.4 eV per atom on average, and a compound carries its elements' errors in proportion.", "The states at the Fermi level are averaged over about 0.1 eV.", "The formation energy is relative to bcc V, fcc Pt and diamond Ge."], "caution": "Some of these results are doubtful; see the notes after them.", "structure": {"cell": {"a": 3.985, "b": 3.52, "c": 6.422, "beta": 100.19}, "sites": [["V", "2e", 0.245, 0.25, 0.4966], ["Pt", "2e", 0.8163, 0.25, 0.8329], ["Ge", "2e", 0.6682, 0.25, 0.1948]], "relaxed_in": "r²SCAN", "before_relaxation": {"source": "a calculated one from the Alexandria database", "space_group": "P2_1/m", "cell": {"a": 4.051, "b": 3.423, "c": 6.502, "beta": 100.3}, "sites": [["V", "2e", 0.2469, 0.25, 0.4968], ["Pt", "2e", 0.822, 0.25, 0.8294], ["Ge", "2e", 0.6708, 0.25, 0.1935]]}}, "values": {"formation_energy_eV_per_atom": -0.473, "energy_above_hull_meV_per_atom": 67, "cohesive_energy_eV_per_atom": 5.22, "band_gap_eV": 0.0, "states_at_fermi_level_per_eV_per_atom": 0.38, "unenhanced_sommerfeld_coefficient_mJ_per_K2_per_mol_of_atoms": 0.9, "density_g_per_cm3": 11.94, "volume_Å3_per_atom": 14.78, "magnetic_order": "antiferromagnetic", "kind_of_order_is_decided_in_this_method": true, "net_moment_μB_per_formula_unit": 0.0, "formation_energy_with_spin_orbit_eV_per_atom": -0.458, "band_gap_with_spin_orbit_eV": 0.0, "states_at_fermi_level_with_spin_orbit_per_eV_per_atom": 0.39, "dimensions_of_bonding": 3, "is_polar": false, "nearest_neighbours_Å": {"Pt–Ge": 2.5, "V–Ge": 2.63}, "neighbours": {"V": "4 Ge (2 at 2.63, 1 at 2.73 and 1 at 2.79 Å), 4 V (2 at 2.63 and 2 at 2.68 Å) and 4 Pt (2 at 2.73, 1 at 2.85 and 1 at 2.98 Å) [cuboctahedron]", "Pt": "5 Ge (1 at 2.50, 2 at 2.60 and 2 at 2.73 Å), 4 V (2 at 2.73, 1 at 2.85 and 1 at 2.98 Å) and 2 Pt at 2.96 Å", "Ge": "5 Pt (1 at 2.50, 2 at 2.60 and 2 at 2.73 Å) and 4 V (2 at 2.63, 1 at 2.73 and 1 at 2.79 Å)"}, "shortest_distances_of_other_pairs_Å": {"Ge–Ge": 3.16}, "lowest_mixture_of_other_formulas": [{"formula": "PtGe", "space_group": "Pnma", "share_of_atoms": 0.417, "formation_energy_eV_per_atom": -0.471, "structure_is_from": "the Materials Project"}, {"formula": "V5Ge3", "space_group": "I4/mcm", "share_of_atoms": 0.333, "formation_energy_eV_per_atom": -0.422, "structure_is_from": "the Materials Project"}, {"formula": "VPt", "space_group": "Pmma", "share_of_atoms": 0.25, "formation_energy_eV_per_atom": -0.678, "structure_is_from": "the Materials Project"}], "energy_above_that_mixture_meV_per_atom": 34}, "notes_on_the_results": {"notes": ["The crystal lies 67 meV per atom above another structure of this formula, one built by analogy with a form of NbPtGe, in space group Pnma. That structure has a formation energy of −0.539 eV per atom and 15.3 Å³ per atom, and is listed with 12 atoms in its primitive cell. On its own mesh of k-points, that structure's gap is zero in r²SCAN.", "Only some starts reach its moments, and DFT often gives such a metal moments that the real one lacks, so this one's may not be real."]}, "run_times": {"relaxation_and_ground_state": ["The learned potential PET-OMat, first guess at the structure, which DFT may not use (6 atoms): 9 s on 4 vCPUs (Intel Xeon).", "Our DFT code, r²SCAN single point, 14 runs (6 atoms): from 11 s (120 k-points, spin-polarised) to 28 s (480 k-points, spin-polarised, light settings) on 4 vCPUs (AMD EPYC), summing to 4.0 min.", "Our DFT code, r²SCAN single point, 16 runs (spin-polarised): from 12 s (12 atoms, 240 k-points, light settings) to 32 s (6 atoms, 960 k-points) on 16 vCPUs (AMD EPYC), summing to 4.5 min.", "Our DFT code, r²SCAN relaxation, 4 runs (6 atoms): from 11 s (432 k-points, 8 steps) to 35 s (960 k-points, spin-polarised, 5 steps) on 16 vCPUs (AMD EPYC), summing to 81 s.", "Our DFT code, r²SCAN single point with band energies (6 atoms, 960 k-points, bands at 666 k-points, spin-polarised): 27 s on 16 vCPUs (AMD EPYC).", "Our DFT code, r²SCAN single point with density of states (6 atoms, 192 k-points, 1,536-point k-mesh for the density of states, spin-polarised): 21 s on 16 vCPUs (AMD EPYC).", "Our DFT code, r²SCAN+SOC single point with density of states (6 atoms, 192 k-points, 1,536-point k-mesh for the density of states): 45 s on 16 vCPUs (AMD EPYC).", "Together these used 2.2 vCPU-hours."]}}